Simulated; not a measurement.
{"formula": "LaNiNb2N4", "space_group": "Cmcm", "property": "electric field gradients and quadrupole couplings", "method": {"name": "r²SCAN", "program": "our DFT code", "known_error": "In our tests on 74 crystals, 83 quadrupole couplings of various elements lay typically 10% from the measured ones, and within 25% four times in five, though small ones can be far off."}, "notes": ["The gradients are for atoms at rest. Vzz is the tensor's principal value of largest size. A coupling is the size of eQVzz/h, for the isotope's tabulated quadrupole moment Q (Stone, IAEA, INDC(NDS)-0833, 2021). A site's number counts its element's sites in the structure's order.", "The gradient at Ni is less sure than the known error says. In our repeats of gradients over 0.3 × 10²¹ V/m² that passed our other checks, our DFT code's and VASP's sizes differed by over a quarter at 17 of 48 sites of Ni and 12 of 44 of Ir, against 4% of all others."], "caution": "Some of these results are doubtful; see the notes after them.", "values": {"sites": {"La": {"Vzz_1e21_V_per_m2": 10.4, "asymmetry": 0.95, "isotope": "139La", "quadrupole_coupling_size_MHz": 51.7, "highest_NQR_line_MHz": 10.0}, "Ni": {"Vzz_1e21_V_per_m2": 5.59, "asymmetry": 0.69, "isotope": "61Ni", "quadrupole_coupling_size_MHz": 21.9, "highest_NQR_line_MHz": 11.8}, "Nb": {"Vzz_1e21_V_per_m2": -5.63, "asymmetry": 0.41, "Vzz_axis": "towards a neighbouring N", "isotope": "93Nb", "quadrupole_coupling_size_MHz": 43.6, "highest_NQR_line_MHz": 7.16}, "N1": {"Vzz_1e21_V_per_m2": 0.29, "asymmetry": 0.77, "isotope": "14N", "quadrupole_coupling_size_MHz": 0.144, "highest_NQR_line_MHz": 0.135}, "N2": {"Vzz_1e21_V_per_m2": -1.77, "asymmetry": 0.85, "isotope": "14N", "quadrupole_coupling_size_MHz": 0.874, "highest_NQR_line_MHz": 0.842}, "N3": {"Vzz_1e21_V_per_m2": 0.73, "asymmetry": 0.54, "isotope": "14N", "quadrupole_coupling_size_MHz": 0.361, "highest_NQR_line_MHz": 0.319}}}, "structure": {"cell": {"a": 3.239, "b": 10.733, "c": 10.805}, "sites": [["La", "4c", 0, 0.1039, 0.25], ["Ni", "4c", 0, 0.8357, 0.25], ["Nb", "8f", 0, 0.3687, 0.0563], ["N", "4a", 0, 0, 0], ["N", "4c", 0, 0.4386, 0.25], ["N", "8f", 0, 0.2703, 0.6068]], "relaxed_in": "r²SCAN", "starting_structure": "a calculated one from the Alexandria database"}, "ground_state": {"method": "r²SCAN", "program": "our DFT code", "energy_above_hull_meV_per_atom": 65, "magnetic_order": "none"}, "notes_on_the_results": {"notes": ["By Löwdin's projections, Nb's d orbitals hold 3.66 electrons, and dxy + dx²−y² − (dxz + dyz)/2 − dz² is +0.06, with z along the axis of Vzz. These counts move charge from anions to cations, so they compare only between sites with like neighbours, and to about 0.03 electron. A positive imbalance makes Vzz more positive, but uneven p orbitals, which aren't counted, often outweigh it.", "At La, Ni, N1, N2 and N3, a coarser mesh of k-points may change the gradient by up to a quarter, or by 0.04 × 10²¹ V/m² where it is small.", "Where the asymmetry is near 1, Vzz's sign and axis say little."]}, "run_times": {"this_property": ["Our DFT code, r²SCAN single point with electric field gradients, 2 runs (16 atoms): 7 s (450 k-points) and 29 s (960 k-points) on 16 vCPUs.", "Our DFT code, r²SCAN single point (16 atoms, 450 k-points): 20 s on 16 vCPUs (Intel Xeon).", "Together these used 15 vCPU-minutes."]}}